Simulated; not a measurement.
{"formula": "Ca6Bi2AsP", "space_group": "P2_1/c", "property": "point defect", "of": {"defect": "Co on Ca's site", "site": ["Ca", "4e", 0.1447, 0.0444, 0.2525]}, "method": {"name": "HSE06 supercell at one k-point, with the atoms held where r²SCAN+rVV10 left them after a search in PBEsol, and corrected for its size", "program": "VASP 6.6.1, with our DFT code for the band gap and the permittivities, and pydefect 0.10.1 for the correction", "known_error": "Twelve levels of V to Ni in five semiconductors, none an oxide or halide, lay 0.2 eV too near the valence band on average and up to 0.75."}, "notes": ["Charges from +3 to −3 were calculated, in a supercell of 60 atoms whose images lie 10.9 Å apart. There, at one mean-value k-point, away from Γ, VASP relaxed 39 defect structures with PBEsol, and then, with r²SCAN+rVV10, the best at each charge that the defect held. A relaxation stops, often at its first step in the second functional, once it is predicted to gain under 4 meV more in the first or 8 meV in the second, and that gain is counted. One that runs out of steps may have up to 50 meV left. The size correction (after Kumagai and Oba) uses a static permittivity of 17 to 25 by axis. Of three sites it is on the one that is lowest at a charge of +1, by 0.69 and 0.72 eV in PBEsol. Its other charges were started only there, and on another site its levels may differ.", "Only the nearest neighbours are listed, so longer bonds may be left out.", "The remaining notes are on the crystal's structure and ground state.", "Without spin–orbit coupling, the gap in r²SCAN+rVV10 of a compound of Pb, Bi or Po can be far wider than the real one, as it is in PbTe and Bi₂Te₃.", "With spin–orbit coupling a gap in r²SCAN+rVV10 is usually too narrow, so it needn't be nearer the real one than the gap without."], "caution": "Some of these results are doubtful; see the notes after them.", "structure": {"cell": {"a": 7.514, "b": 7.875, "c": 13.065, "beta": 125.12}, "sites": [["Ca", "4e", 0.1447, 0.0444, 0.2525], ["Ca", "4e", 0.2504, 0.6944, 0.054], ["Ca", "4e", 0.3635, 0.1993, 0.0547], ["Bi", "4e", 0.2678, 0.0653, 0.7499], ["As", "2a", 0, 0, 0], ["P", "2d", 0.5, 0, 0.5]], "relaxed_in": "r²SCAN+rVV10", "starting_structure": "a calculated one from the Alexandria database"}, "values": {"host_band_gap_eV": 1.37, "stable_charges": [1, 0, -1], "transition_levels": [{"charges": "+1/0", "above_valence_band_eV": 0.12, "below_conduction_band_eV": 1.25}, {"charges": "0/-1", "above_valence_band_eV": 1.13, "below_conduction_band_eV": 0.24}]}, "ground_state": {"method": "r²SCAN+rVV10", "program": "our DFT code", "energy_above_hull_meV_per_atom": 6, "magnetic_order": "none"}, "notes_on_the_results": {"notes": ["VASP then ran HSE06 on five of the defect's structures and on the perfect cell, with the atoms held. Those are the states that were stable in r²SCAN or might become so, with any other spin that lay lowest in PBEsol but that neither of the two could hold, and the hybrid hasn't tested any other charge. The valence-band top is the perfect cell's highest level, moved by r²SCAN's step from its k-point to the true top, and the gap of 1.4 eV is HSE06's by our DFT code. These values leave out spin–orbit coupling, which narrows the ground state's gap by 0.28 eV.", "As the Fermi level rises through the gap, the defect's charge goes from +1 to 0, then −1. (+1/0) lies 0.12 eV above the valence-band top and 1.25 eV below the conduction-band bottom. (0/−1) lies 1.13 eV above the valence-band top and 0.24 eV below the conduction-band bottom.", "Counting from the valence-band top, the study from r²SCAN+rVV10's energies, in the same gap, has (+2/+1) at 0.05 eV; (+1/0) at 0.24 eV; (0/−1) at 1.04 eV.", "At a charge of +1, with two unpaired electrons and 84% of the atoms' spin on one Co, it has 1 P at 2.33 Å, 1 As at 2.44 Å and 2 Bi at 2.70 to 2.77 Å, where Ca had 1 P at 2.79 Å, 1 As at 2.84 Å and 2 Bi at 3.21 Å, and lies 0.4 Å off the site, and one Bi atom has moved 0.9 Å towards the defect's site. At a charge of 0, with three unpaired electrons and 95% of the atoms' spin on one Co, it has 1 P at 2.38 Å, 1 As at 2.51 Å and 2 Bi at 2.78 to 2.88 Å, where Ca had 1 P at 2.79 Å, 1 As at 2.84 Å and 2 Bi at 3.21 Å, and lies 0.3 Å off the site, and one Bi atom has moved 0.8 Å towards the defect's site. At a charge of −1, with two unpaired electrons and 97% of the atoms' spin on one Co, it has 1 P at 2.39 Å, 1 As at 2.59 Å and 2 Bi at 2.99 Å, where Ca had 1 P at 2.79 Å, 1 As at 2.84 Å and 2 Bi at 3.21 Å, and lies 0.4 Å off the site.", "At a charge of +3 and −3 at least one starting structure didn't settle, or rearranged the whole cell, and is left out. Where Co has a partly filled d or f shell, its levels are less sure, since its structures and spins come from semilocal functionals, and a hybrid too can misplace such a shell.", "In r²SCAN another spin lay about as low at a charge of +1. The hybrid may not have been run with that spin, so such a charge may be more stable than it seems here."]}, "run_times": {"this_property": ["Our DFT code, r²SCAN single point (20 atoms, 18 k-points): 19 s on 4 vCPUs (AMD EPYC).", "Our DFT code, r²SCAN single point (20 atoms, 72 k-points): 20 s on 16 vCPUs (AMD EPYC).", "Our DFT code, r²SCAN single point with band energies (20 atoms, 18 k-points, bands at 53 k-points): 23 s on 16 vCPUs (AMD EPYC).", "Our DFT code, r²SCAN single point with band energies (20 atoms, 18 k-points, bands at 5 k-points): 26 s on 4 vCPUs (AMD EPYC).", "Our DFT code, HSE06 single point (20 atoms, 24 k-points): 3.4 min on 32 vCPUs (Intel Xeon).", "Our DFT code, r²SCAN single point with band energies (20 atoms, 36 k-points, bands at 4 k-points): 7 s on 16 vCPUs (AMD EPYC).", "Our DFT code, r²SCAN DFPT Γ-point phonons, permittivity and Born charges with their ground state (20 atoms, 36 k-points, further k-points of its own for the field's response): 4.8 min on 16 vCPUs (Intel Xeon).", "pydefect, finite-size charge corrections, 50 runs: 1 to 4 s each on 4 vCPUs, summing to 1.9 min.", "Its runs, timed or not, include those on the perfect crystal, and the semilocal search for the defect's structures."]}}